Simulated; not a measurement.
{"formula": "AuAlSe2", "space_group": "P4_2/m", "property": "Bader charges", "method": {"name": "r²SCAN+rVV10, with Bader's analysis of the density", "program": "our DFT code", "known_error": "In our tests on over 100 crystals, our DFT code's and VASP's mean charges of an element differed by 0.01 e in the median, and by about 0.3 e at most, in perchlorates, where our DFT code's match a calculation with all the electrons."}, "notes": ["A Bader charge is not an oxidation state: in a salt it's usually smaller, and in an alloy it also counts how the atoms share the space.", "Our own script averages the atoms' charges, and gives any maximum of the density on a bond between two like atoms of a non-metal or metalloid to those atoms.", "The values leave out spin–orbit coupling.", "The remaining notes are on the crystal's structure and ground state.", "The gap in r²SCAN+rVV10 is typically 20 to 30% too narrow, by our tests.", "With spin–orbit coupling a gap in r²SCAN+rVV10 is usually too narrow, so it needn't be nearer the real one than the gap without."], "caution": "The crystal's structure or ground state is in some doubt; see the notes after the results.", "values": {"mean_charges_e": {"Au": -0.04, "Al": 2.22, "Se": -1.09}, "mean_basin_volumes_Å3": {"Au": 30.9, "Al": 6.1, "Se": 35.8}}, "structure": {"cell": {"a": 5.921, "c": 6.271}, "sites": [["Au", "2c", 0, 0.5, 0], ["Al", "2e", 0, 0, 0.25], ["Se", "4j", 0.2571, 0.18, 0]], "relaxed_in": "r²SCAN+rVV10", "starting_structure": "a calculated one from the Open Quantum Materials Database"}, "ground_state": {"method": "r²SCAN+rVV10", "program": "our DFT code", "energy_above_hull_meV_per_atom": 66, "magnetic_order": "none"}, "notes_on_the_results": {"notes": ["The remaining notes are on the crystal's structure and ground state.", "Another structure of this formula, one built by analogy with a form of AuAlTe₂, in space group Ibam, lies 65 meV per atom below the crystal."]}, "run_times": {"this_property": ["Our DFT code, r²SCAN+rVV10 single point with Bader charges (8 atoms, 200 k-points): 26 s on 4 vCPUs (AMD EPYC)."]}}